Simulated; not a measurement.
{"formula": "La2Mg12Pt7", "space_group": "P-6", "property": "Bader charges", "method": {"name": "r²SCAN, with Bader's analysis of the density", "program": "our DFT code", "known_error": "In our tests on over 100 crystals, our DFT code's and VASP's mean charges of an element differed by 0.01 e in the median, and by about 0.3 e at most, in perchlorates, where our DFT code's match a calculation with all the electrons."}, "notes": ["Sites are numbered by element in the order of the structure's list, and are given only where an element's atoms differ by 0.05 e or more.", "A Bader charge is not an oxidation state: in a salt it's usually smaller, and in an alloy it also counts how the atoms share the space.", "Our own script averages the atoms' charges, and gives any maximum of the density on a bond between two like atoms of a non-metal or metalloid to those atoms.", "Electrons between the atoms, as in an electride, count as an atom's unless the density has a maximum there.", "The values leave out spin–orbit coupling."], "structure": {"cell": {"a": 10.843, "c": 4.083}, "sites": [["La", "1a", 0, 0, 0], ["La", "1d", "1/3", "2/3", 0.5], ["Mg", "3j", 0.0933, 0.381, 0], ["Mg", "3j", 0.391, 0.2206, 0], ["Mg", "3k", 0.0574, 0.7634, 0.5], ["Mg", "3k", 0.5388, 0.1174, 0.5], ["Pt", "1e", "2/3", "1/3", 0], ["Pt", "3j", 0.0853, 0.6215, 0], ["Pt", "3k", 0.2462, 0.0471, 0.5]], "relaxed_in": "r²SCAN", "starting_structure": "a calculated one from the Alexandria database"}, "values": {"mean_charges_e": {"La": 1.59, "Mg": 1.52, "Pt": -3.06}, "charges_of_unlike_sites_e": {"Pt1": -3.15, "Pt2": -2.97, "Pt3": -3.12}, "mean_basin_volumes_Å3": {"La": 22.6, "Mg": 6.6, "Pt": 41.7}}, "ground_state": {"method": "r²SCAN", "program": "our DFT code", "energy_above_hull_meV_per_atom": 5, "magnetic_order": "none"}, "run_times": {"this_property": ["Our DFT code, r²SCAN single point with Bader charges (21 atoms, 300 k-points): 40 s on 16 vCPUs (AMD EPYC)."]}}